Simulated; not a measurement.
{"formula": "Li2Zr2Ir2SnGe", "space_group": "P-4m2", "property": "spin–orbit splittings at the band edges", "method": {"name": "r²SCAN with spin–orbit coupling", "program": "dft", "known_error": "In our tests on 11 semiconductors with no atom heavier than tellurium, r²SCAN's split-off energies were typically 5% under the measured ones (in Carrier and Wei, arXiv:cond-mat/0403409), while its gaps are usually too narrow, and its spin splittings have had only one test against measurement (Sakano et al., arXiv:1205.3005)."}, "notes": ["The bands, and so the gap, were made self-consistent with spin–orbit coupling, with no atom moved.", "Coordinates of k are in the reciprocal axes of the conventional cell.", "The remaining notes are on the crystal's structure and ground state.", "In an intermetallic compound, boride, carbide or silicide of a transition metal, the gap in r²SCAN can be too wide as well as too narrow."], "values": {"r²SCAN_gap_without_the_coupling_eV": 1.74, "r²SCAN_gap_with_the_coupling_eV": 1.73, "valence_top_at": "near k = (0.5, 0.03, 0.5)", "conduction_bottom_at": "near k = (0.4, 0.4, 0.5)", "valence_spin_splitting_meV": 30, "valence_spin_splitting_coefficient_α_eV_Å": 0.34, "conduction_spin_splitting_meV": 140}, "structure": {"cell": {"a": 4.491, "c": 6.372}, "sites": [["Li", "2g", 0, 0.5, 0.2659], ["Zr", "1a", 0, 0, 0], ["Zr", "1c", 0.5, 0.5, 0.5], ["Ir", "2g", 0, 0.5, 0.7419], ["Sn", "1b", 0.5, 0.5, 0], ["Ge", "1d", 0, 0, 0.5]], "relaxed_in": "r²SCAN", "starting_structure": "a calculated one from the Open Quantum Materials Database"}, "ground_state": {"method": "r²SCAN", "program": "dft", "energy_above_hull_meV_per_atom": 0, "magnetic_order": "none"}, "notes_on_the_results": {"notes": ["Without the coupling, neither edge is a threefold level that lies clear of the other bands, so no split-off energy is given.", "Spins at the valence edge: the band's two branches lie 30 meV apart. The edge lies 0.044 Å⁻¹ from R, where time reversal makes them meet, and 6.4 meV higher than the band there. Near R they part by 2αk, with a linear coefficient α of 0.34 eV Å along [0 1 0], 0.08 along [1 0 0], and next to nothing at right angles to both. The spins keep mostly to one axis, along [1 0 0]. Their component along it makes up 97% of their squared length, with each direction of k weighted by its splitting squared. The points that are equivalent to it, or nearly, have other axes, and over them all the share is 50%. Rashba's pattern makes up 33% of the spins' squared length, with the same weights.", "Spins at the conduction edge: the next level's spin isn't opposed to the edge's. The edge and the nearest level with an opposed spin lie 139 meV apart. The edge is a valley away from the k-points at which time reversal makes them meet, so it has no linear coefficient."]}, "run_times": {"this_property": ["r²SCAN+SOC single point with band energies (8 atoms, 64 k-points, with a search for the band edges over many further k-points): 10 s on 16 vCPUs (AMD EPYC)."]}}